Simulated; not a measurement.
{"formula": "Ca2NiPt3As4", "space_group": "P-4m2", "property": "Bader charges", "method": {"name": "r²SCAN, with Bader's analysis of the density", "program": "our DFT code", "known_error": "In our tests on over 100 crystals, our DFT code's and VASP's mean charges of an element differed by 0.01 e in the median, and by about 0.3 e at most, in perchlorates, where our DFT code's match a calculation with all the electrons."}, "notes": ["Sites are numbered by element in the order of the structure's list, and are given only where an element's atoms differ by 0.05 e or more.", "A Bader charge is not an oxidation state: in a salt it's usually smaller, and in an alloy it also counts how the atoms share the space.", "Our own script averages the atoms' charges, and gives any maximum of the density on a bond between two like atoms of a non-metal or metalloid to those atoms.", "Electrons between the atoms, as in an electride, count as an atom's unless the density has a maximum there.", "The values leave out spin–orbit coupling."], "values": {"mean_charges_e": {"Ca": 1.46, "Ni": 0.05, "Pt": -0.82, "As": -0.13}, "charges_of_unlike_sites_e": {"Pt1": -0.76, "Pt2": -0.85, "As1": 0.05, "As2": 0.05, "As3": -0.3}, "mean_basin_volumes_Å3": {"Ca": 13.7, "Ni": 14.6, "Pt": 23.0, "As": 18.8}}, "structure": {"cell": {"a": 4.307, "c": 10.043}, "sites": [["Ca", "2g", 0, 0.5, 0.2436], ["Ni", "1a", 0, 0, 0], ["Pt", "1b", 0.5, 0.5, 0], ["Pt", "2g", 0, 0.5, 0.6297], ["As", "1c", 0.5, 0.5, 0.5], ["As", "1d", 0, 0, 0.5], ["As", "2g", 0, 0.5, 0.8732]], "relaxed_in": "r²SCAN", "starting_structure": "a calculated one from the Alexandria database"}, "ground_state": {"method": "r²SCAN", "program": "our DFT code", "energy_above_hull_meV_per_atom": 127, "magnetic_order": "none"}, "run_times": {"this_property": ["Our DFT code, r²SCAN single point with Bader charges (10 atoms, 486 k-points): 76 s on 4 vCPUs (Intel Xeon)."]}}